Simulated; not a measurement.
{"formula": "Sr2TmMoO6", "space_group": "C2/m", "property": "effective masses", "method": {"name": "r²SCAN+U without spin–orbit coupling or phonons, as the bare bands' conductivity masses, averaged over each edge's carriers at 300 K", "program": "Our DFT code and BoltzTraP2 26.3.1"}, "notes": ["A carrier's mass is the harmonic mean over directions.", "The distance to the next band is the least at one k-point, among the states within 0.1 eV of the edge.", "The masses are averaged over magnetic domains.", "Real 4f levels, which are left out, can lie within the gap, and then take the place of a band edge.", "The moments are held in their order, which a real crystal may have lost at 300 K. Another order, even of nearly the same energy, can halve or double a heavy mass.", "These masses can depend strongly on the U, and with the same U two codes differed by a quarter in one of our tests. Real carriers in such a crystal may hop as small polarons, which are left out.", "The remaining notes are on the crystal's structure and ground state.", "Tm is calculated as trivalent, with its 4f electrons held in the core, so their moment and levels are left out. Its PAW file is pslibrary's, regenerated with an added f projector that was set by agreement with VASP.", "Tm's empty 4f level may really lie below the conduction band, and narrow the gap.", "The gap in r²SCAN+U may be too narrow, but a U on Mo or W can also open a gap in a crystal that is really a metal.", "r²SCAN+U can choose the wrong magnetic order, or give one to a crystal that really has none.", "A U can give moments to a compound with one d electron that really has none, as it does the metal SrVO₃, and VO₂, whose ions really pair."], "caution": "Some of these results are doubtful; see the notes after them.", "structure": {"cell": {"a": 9.898, "b": 5.825, "c": 5.845, "beta": 125.81}, "sites": [["Sr", "4i", 0.2483, 0, 0.7347], ["Tm", "2a", 0, 0, 0], ["Mo", "2d", 0, 0.5, 0.5], ["O", "4i", 0.2694, 0, 0.1891], ["O", "8j", 0.0451, 0.2589, 0.3064]], "relaxed_in": "r²SCAN+U (U = 2.7 eV on Mo)", "starting_structure": "a calculated one from the Alexandria database"}, "values": {"electron_mass_mₑ": 1.1, "electron_masses_by_direction_mₑ": {"at 4° from the normal to the bc plane": 0.75, "at 4° from c": 1.4, "along b": 1.4}, "electron_density_of_states_mass_mₑ": 2.3, "effective_density_of_conduction_states_at_300_K_per_cm3": 9e+19, "distance_to_the_next_conduction_band_of_its_spin_eV": 0.14, "hole_mass_mₑ": 6.5, "hole_masses_by_direction_mₑ": {"along b": 4.2, "at 10° from c": 5.4, "at 10° from the normal to the bc plane": 30}, "hole_density_of_states_mass_mₑ": 12, "effective_density_of_valence_states_at_300_K_per_cm3": 1e+21, "distance_to_the_next_valence_band_of_its_spin_eV": 1.62}, "ground_state": {"method": "r²SCAN+U", "program": "our DFT code", "energy_above_hull_meV_per_atom": 0, "magnetic_order_without_4f_moments": "antiferromagnetic"}, "notes_on_the_results": {"notes": ["The magnetic cell is twice as large as the crystal's primitive cell. That folds the bands, so the next band can be the same one, brought from another wavevector."], "on_the_method": {"known_error": "We have no test on magnets or on bands as narrow as its holes', whose masses depend strongly on the functional and the U, and whose real carriers often hop as small polarons."}}, "run_times": {"this_property": ["Our DFT code, r²SCAN+U single point with band energies, 6 runs (20 atoms, 150 k-points, spin-polarised): from 35 s (bands at 1 k-point) to 2.0 min (bands at 320 k-points) on 16 vCPUs, summing to 7.6 min.", "BoltzTraP2, band interpolation and Boltzmann transport (20 atoms, 6 bands, 623 irreducible k-points): 6 s on 4 vCPUs (Intel Xeon).", "Together these used 2.0 vCPU-hours."]}}